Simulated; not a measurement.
{"formula": "TiTaNbMo", "space_group": "Imm2", "property": "optical response and colour of a metal", "method": {"name": "r²SCAN", "program": "dft", "known_error": "In our tests on 21 metals, its reflectance near 633 nm missed the measured one by 4 percentage points in the median, but by 19 to 28 in copper, TiN and AuAl₂, and in an earlier test by 38 in VN."}, "notes": ["The spectrum is that of independent particles, without local fields or spin–orbit coupling. The free electrons' damping isn't calculated, but taken as 0.1 eV. The transitions between bands are smeared by 0.1 eV, and their lifetimes, which would smooth peaks and dips, are left out.", "A reflectance is a flat surface's at normal incidence, and the colour is that of its mirror reflection in daylight. They and ε are means over polarisations. The film is free-standing and has that mean ε, and the sunlight is AM1.5G. The sphere is far smaller than the wavelength, and a value for a range is a mean over photon energy. The dip is the lowest clear local minimum from 390 to 750 nm, and its place is only rough.", "The lowest plasmon is taken as the first energy at which ε₁ rises through zero with an ε₂ under 2, or under 5 if that zero is sharp. The strongest peak of energy loss can lie far higher. Over 8 eV ε₁ often grazes zero, so the plasmon can be many eV wide, and another zero could have counted. Its energy hasn't been tested against measurement."], "values": {"unscreened_plasma_energy_of_free_electrons_eV": 5.39, "least_unscreened_plasma_energy_over_polarisations_eV": 4.29, "polarisation_of_plasmon_and_onset": "along a", "lowest_plasmon_eV": 14.18, "interband_onset_eV": null, "reflectance_percent": {"450 nm": 53, "550 nm": 53, "633 nm": 58, "650 nm": 59}, "permittivity_at_633_nm": {"ε1": -3.6, "ε2": 20}, "dip_in_reflectance": {"wavelength_nm": 400, "reflectance_percent": 51}, "interband_ε2": {"0.5 eV": 99, "0.75 eV": 59, "1 eV": 44, "1.25 eV": 34, "1.5 eV": 31, "2 eV": 20, "3 eV": 18, "5 eV": 17}, "plasmonic_quality_−ε1/ε2_at_633_nm": 0.18, "colour_CIELAB": {"L*": 78, "a*": 2, "b*": 2, "C*": 3}, "sunlight_absorbed_by_an_opaque_piece_percent": 35, "daylight_through_a_10_nm_film_percent": 22, "width_of_hyperbolic_range_eV": 0.0, "absorption_of_a_small_sphere_in_water_um2_per_um3": {"400 to 700 nm": 13, "700 to 1350 nm": 4.0}, "mean_interband_ε2_from_800_to_2500_nm": 49}, "structure": {"cell": {"a": 3.217, "b": 4.629, "c": 9.154}, "sites": [["Ti", "2a", 0, 0, 0], ["Ta", "2b", 0, 0.5, 0.2314], ["Nb", "2a", 0, 0, 0.4704], ["Mo", "2b", 0, 0.5, 0.7381]], "relaxed_in": "r²SCAN", "starting_structure": "a calculated one from the Alexandria database"}, "ground_state": {"method": "r²SCAN", "program": "dft", "energy_above_hull_meV_per_atom": 21, "magnetic_order": "none"}, "notes_on_the_results": {"notes": ["The free electrons' plasma energy is 5.39 eV (6.6 along a, 5.0 along b and 4.3 along c). The plasmon is given for light polarised along a, where the crystal conducts best. That polarisation's ε₁ first rises through zero at 2.31 eV, but with an ε₂ of 19 that is too damped to count as a plasmon. The lowest zero that is sharp, or has little loss, is the plasmon at 14.18 eV.", "For light polarised along a, the ε₂ of the transitions between bands is already over 1 at 0.3 eV, the lowest energy that is looked at, so no onset is given. A clear window, in which it stays under 1 just above the plasmon, is looked for only where the plasmon lies under 5 eV.", "At 633 nm, depending on the polarisation, it reflects 58% along a, 55% along b and 59% along c, a contrast of 3 points by the unrounded values.", "The absorption of a small sphere of it in water has no strong, clear peak between 0.5 and 5 eV, but rises to 30 μm² per μm³ by 5 eV. The sphere's plasmon needs ε₁ near −3.5 and a small ε₂.", "From 2.14 eV to 2.72 eV, ε₁ is negative for one polarisation and positive for another, and that is the widest of several such stretches. But to count as hyperbolic it has to be larger in size than ε₂ in both, and no such range is 0.05 eV wide. Within that stretch it comes nearest at 2.21 eV, where ε is −1.4 + 18i along a, 1.3 + 17i along b and −1.2 + 23i along c."]}, "run_times": {"this_property": ["r²SCAN single point with independent-particle optics (4 atoms, 960 k-points, 480-point k-mesh for the optics, 68 bands, k·p interpolation between the k-points): 64 s on 4 vCPUs (AMD EPYC)."]}}